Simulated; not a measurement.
{"material": "R-3m Bi₃Se₄(0001) on Pm-3n V₃Sb(111)", "family": "joints between two conductors", "design": {"substrate": "V3Sb", "film": "Bi3Se4", "fit": 1}, "method": "One abrupt interface between two stoichiometric slabs in vacuum, at 0 K, with the film strained to the substrate. Indices are on the axes of each space group's standard setting. Each crystal was relaxed beforehand in r²SCAN+rVV10 in VASP. The learned potential PET-MAD ranked its faces and endings, and with D3 chose the arrangement, and but for magnetic metals and some other magnets set the film's thinning and inner displacements and each slab's far face, which DFT holds as they are. r²SCAN+rVV10 in our DFT code (PAW, 480 eV, dipole correction) relaxed up to 6 Å on each side of the interface, and the same atoms of each slab alone, for up to three pairs of endings. The values are those of the pair with the highest work of separation less the cost of its two cuts, which is the potential's less what the bare slabs gain in DFT.", "check_against_measurements": {"summary": "The works were compared with published values for 30 pairs. The 6 pairs of solid elements, whose values rest on estimated surface energies, were 0.27 J/m² off (root mean square), but the 24 of a metal on a carbide, nitride or boride, mostly measured as liquid drops and then raised by 28% (the median by which the solid metals' calculated surface energies exceed their liquids' measured surface tensions), were 1.3 J/m² too high on average, and their differences hardly beat predicting none (1.15 against 1.26 J/m²). The work functions of 41 faces, nearly all of elements, were 0.31 eV off, and 0.11 eV too low on average. Works between other compounds, and the distance, are unchecked. About a fifth of the library was added after this comparison: most of its magnets, ordered alloys and semimetals, every crystal of over 24 atoms, and those with Pr, Nd or a noble gas.", "properties": {"work of separation": {"bar": "missed, with an error in a change of 1.18 J/m², against a bar of 0.45 and 1.44 for predicting no change", "least_change_taken_as_resolved": "1.45 J/m²"}, "contact potential": {"bar": "missed, with an error in a change of 0.41 eV, against a bar of 0.30 and 0.82 for predicting no change", "least_change_taken_as_resolved": "0.45 eV"}}}, "warnings": ["Nothing tests how far the two crystals would react in time, or whether this interface could be grown. Other faces, endings or oxygen contents can give very different values."], "caution": "Some of these results are doubtful; see the notes after them.", "substrate": {"formula": "V3Sb", "space_group": "Pm-3n", "lattice_lengths_A": [4.899, 4.899, 4.899], "face": "(111)", "cells_in_the_ending": 1, "outer_planes_before_relaxing": "V₃, Sb at 0.7 Å, V₃ at 1.4 Å, Sb at 2.1 Å", "on_the_relaxed_bare_face": "each element's outermost atom lies at a depth of 0.0 Å for V and 0.4 Å for Sb", "bare_work_function_eV": 3.92}, "film": {"formula": "Bi3Se4", "space_group": "R-3m", "lattice_lengths_A": [4.327, 4.327, 37.874], "face": "(0001)", "cells_in_the_ending": 1, "outer_planes_before_relaxing": "Se, Bi at 1.4 Å", "on_the_relaxed_bare_face": "each element's outermost atom lies at a depth of 0.0 Å for Se and 1.3 Å for Bi", "note": "The lattice lengths are the unstrained crystal's, and the bare levels the strained film's.", "bare_work_function_eV": 5.1}, "fit": "7 cells of Bi₃Se₄(0001) on 3 of V₃Sb(111), with [1-540] along [1-21], in 124.7 Å² and 157 atoms; the film is strained by +4.8% and +4.8% in the plane and −8.6% along its normal", "values": {"work_of_separation_J_per_m2": 2.84, "shortest_distance_across_A": 2.37, "contact_potential_eV": 1.18}, "standard_errors": {}, "definitions": {"work_of_separation_J_per_m2": "The energy to part the interface into two relaxed slabs, with the film still strained.", "shortest_distance_across_A": "The shortest distance between an atom of the substrate and one of the film.", "contact_potential_eV": "The film's work function less the substrate's, on the bare faces that join."}, "search": ["the learned potential PET-MAD, with D3's dispersion, relaxed 64 placings of 2 pairs of endings, and has a work of separation of 3.12 J/m² for this one", "V₃Sb ends, before relaxing and in one cell of its face, in V₃, Sb at 0.7 Å, V₃ at 1.4 Å, Sb at 2.1 Å", "Bi₃Se₄ ends, before relaxing and in one cell of its face, in Se, Bi at 1.4 Å"], "other_endings": [], "bonding": "shortest distance across 2.37 Å (Se–V, the film's atom first); contacts within 1.17 times their covalent radii and 0.7 Å of both atoms' shortest: Se–V 19.2 per nm² at 2.37–2.89 Å, Bi–V 9.6 per nm² at 2.81–3.33 Å, Bi–Sb 1.6 per nm² at 3.18–3.26 Å", "structure": {"cell_A": [[0.0, 11.999, 0.0], [-10.391, -6.0, 0.0], [0.0, 0.0, 38.4]], "symbols": "Sb V V V Sb V V V Sb V V V Sb V V V Sb V V V Sb V V V Sb V V V Sb V V V Sb V V V Sb V V V Sb V V V Sb V V V Sb V V V Sb V V V Sb V V V Sb V V V Sb V V V Sb V V V Sb V V V Sb V V V Sb V V V Sb V V V Sb V V V Sb V V V Sb V V V Sb V V V Sb V V V Se Bi Se Bi Se Bi Se Se Bi Se Bi Se Bi Se Se Bi Se Bi Se Bi Se Se Bi Se Bi Se Bi Se Se Bi Se Bi Se Bi Se Se Bi Se Bi Se Bi Se Se Bi Se Bi Se Bi Se", "substrate_atoms": 108, "positions_from_the_learned_potential_A": [[-6.94, -0.0, 7.7], [-2.68, 3.38, 8.62], [-5.06, 1.99, 8.62], [-2.67, 0.62, 8.62], [-6.93, 4.0, 9.06], [-4.26, 4.44, 9.86], [-5.18, 0.09, 9.86], [-7.88, 1.47, 9.86], [-3.47, 2.0, 10.75], [-6.08, 5.48, 11.28], [-8.64, 4.0, 11.28], [-6.08, 2.52, 11.28], [-6.93, -0.0, 11.99], [-4.34, 0.47, 12.74], [-1.7, 2.01, 12.74], [-4.35, 3.53, 12.74], [-6.93, 4.0, 13.41], [-6.06, 1.5, 14.12], [-1.73, 0.0, 14.12], [-9.53, 4.5, 14.12], [-3.47, 2.01, 14.83], [-7.79, 2.5, 15.53], [-5.2, 4.0, 15.53], [-7.79, 5.51, 15.53], [-6.93, -0.01, 16.22], [-2.59, 3.52, 16.92], [-5.26, 1.99, 16.91], [-2.57, 0.5, 16.91], [-6.96, 4.02, 17.64], [-4.41, 4.52, 18.32], [-5.22, -0.1, 18.4], [-7.77, 1.54, 18.33], [-3.55, 2.0, 18.93], [-6.19, 5.51, 19.8], [-8.66, 3.87, 19.79], [-6.09, 2.52, 19.71], [-0.01, -0.0, 7.7], [-6.14, -2.62, 8.62], [-8.53, -4.01, 8.62], [-6.13, 6.62, 8.62], [-0.0, 4.0, 9.06], [-7.73, -1.56, 9.86], [-8.64, 6.09, 9.86], [-0.95, 1.47, 9.86], [-6.93, -4.0, 10.75], [-9.54, -0.52, 11.28], [-1.71, 4.0, 11.28], [-9.54, -3.48, 11.28], [-0.0, 12.0, 11.99], [-7.8, 6.47, 12.74], [-5.16, 8.01, 12.74], [-7.81, -2.47, 12.74], [-10.39, -2.0, 13.41], [-9.53, -4.5, 14.12], [-5.2, 6.0, 14.12], [-2.6, 4.5, 14.12], [-6.92, 8.0, 14.83], [-0.87, 2.49, 15.52], [-8.64, -2.0, 15.52], [-0.87, 5.5, 15.53], [-10.38, 6.0, 16.23], [-6.02, -2.47, 16.92], [-8.64, -4.03, 16.96], [-6.05, 6.5, 16.96], [-10.36, -2.05, 17.62], [-7.82, -1.45, 18.34], [-8.7, 5.97, 18.39], [-0.82, 1.47, 18.36], [-6.85, -3.92, 19.03], [-9.55, -0.42, 19.61], [-1.68, 3.84, 19.75], [-9.46, -3.47, 19.82], [-3.47, 6.0, 7.7], [-9.61, 3.38, 8.62], [-1.6, 7.99, 8.62], [-9.59, 0.62, 8.62], [-3.47, -2.0, 9.06], [-0.8, 10.44, 9.86], [-1.72, 6.09, 9.86], [-4.42, 7.47, 9.86], [-0.0, 8.0, 10.75], [-2.61, -0.52, 11.28], [-5.17, -2.0, 11.28], [-2.61, 8.52, 11.28], [-3.46, 6.0, 11.99], [-0.88, 6.47, 12.74], [-8.63, 2.01, 12.74], [-0.89, 9.52, 12.74], [-3.46, 10.0, 13.41], [-2.6, 7.5, 14.12], [-8.66, -0.0, 14.12], [-6.06, -1.5, 14.12], [-10.39, 2.0, 14.82], [-4.33, 8.49, 15.52], [-1.71, 10.0, 15.5], [-4.34, -0.49, 15.51], [-3.48, 5.99, 16.21], [-9.52, 3.51, 16.94], [-1.76, 7.98, 16.89], [-9.52, 0.47, 16.91], [-3.43, -1.98, 17.56], [-0.87, 10.55, 18.41], [-1.68, 5.92, 18.25], [-4.24, 7.54, 18.34], [-0.06, 8.0, 18.96], [-2.6, -0.46, 19.66], [-4.91, -2.17, 19.78], [-2.59, 8.74, 19.78], [-8.98, 5.89, 30.7], [-0.56, 1.6, 29.45], [-1.06, 11.03, 27.59], [-3.04, 0.75, 26.08], [-0.5, 1.61, 24.61], [-0.75, 10.53, 21.53], [-1.13, 1.54, 20.78], [-7.49, 1.6, 30.7], [-9.47, 3.32, 29.45], [-9.97, 0.75, 27.59], [-1.55, 8.46, 26.08], [-9.47, 3.3, 24.71], [-9.32, 1.72, 21.85], [-1.85, 8.09, 22.03], [-4.52, 5.03, 30.7], [-6.5, 6.74, 29.45], [-7.0, 4.17, 27.59], [-8.98, 5.89, 26.08], [-6.62, 6.77, 24.71], [-6.82, 3.76, 22.13], [-8.45, 6.17, 20.81], [-6.01, -2.69, 30.7], [-7.99, -0.97, 29.45], [-8.48, -3.54, 27.59], [-0.07, 4.17, 26.08], [-8.01, -0.99, 24.6], [-8.44, -3.28, 22.64], [-0.06, 4.45, 21.52], [-3.04, 0.74, 30.7], [-5.02, 2.46, 29.45], [-5.51, -0.11, 27.59], [-7.49, 1.6, 26.08], [-5.0, 2.43, 24.77], [-4.19, -0.19, 21.95], [-7.03, 0.05, 20.18], [-0.07, 4.17, 30.7], [-2.05, 5.89, 29.45], [-2.54, 3.32, 27.59], [-4.52, 5.03, 26.08], [-2.03, 5.82, 24.72], [-3.89, 2.98, 21.92], [-3.34, 5.9, 20.05], [-1.55, 8.46, 30.7], [-3.53, -1.83, 29.45], [-4.03, 7.6, 27.59], [-6.01, -2.68, 26.08], [-3.48, -1.74, 24.69], [-5.0, 6.43, 22.35], [-5.67, -2.78, 22.05]], "relaxed_positions_A": [[-6.94, -0.0, 7.7], [-2.68, 3.38, 8.62], [-5.06, 1.99, 8.62], [-2.67, 0.62, 8.62], [-6.93, 4.0, 9.06], [-4.26, 4.44, 9.86], [-5.18, 0.09, 9.86], [-7.88, 1.47, 9.86], [-3.47, 2.0, 10.75], [-6.08, 5.48, 11.28], [-8.64, 4.0, 11.28], [-6.08, 2.52, 11.28], [-6.93, -0.0, 11.99], [-4.34, 0.47, 12.74], [-1.7, 2.01, 12.74], [-4.35, 3.53, 12.74], [-6.93, 4.0, 13.41], [-6.06, 1.5, 14.12], [-1.73, 0.0, 14.12], [-9.53, 4.5, 14.12], [-3.47, 2.0, 14.83], [-7.81, 2.5, 15.54], [-5.2, 4.0, 15.53], [-7.8, 5.52, 15.52], [-6.94, 0.01, 16.2], [-2.59, 3.51, 16.95], [-5.27, 2.02, 16.92], [-2.57, 0.53, 16.96], [-6.97, 4.04, 17.62], [-4.43, 4.53, 18.27], [-5.2, -0.09, 18.3], [-7.77, 1.54, 18.32], [-3.62, 2.05, 18.99], [-6.13, 5.6, 19.83], [-8.61, 3.87, 19.78], [-6.18, 2.56, 19.75], [-0.01, -0.0, 7.7], [-6.14, -2.62, 8.62], [-8.53, -4.01, 8.62], [-6.13, 6.62, 8.62], [-0.0, 4.0, 9.06], [-7.73, -1.56, 9.86], [-8.64, 6.09, 9.86], [-0.95, 1.47, 9.86], [-6.93, -4.0, 10.75], [-9.54, -0.52, 11.28], [-1.71, 4.0, 11.28], [-9.54, -3.48, 11.28], [-0.0, 12.0, 11.99], [-7.8, 6.47, 12.74], [-5.16, 8.01, 12.74], [-7.81, -2.47, 12.74], [-10.39, -2.0, 13.41], [-9.53, -4.5, 14.12], [-5.2, 6.0, 14.12], [-2.6, 4.5, 14.12], [-6.92, 8.0, 14.84], [-0.88, 2.47, 15.51], [-8.63, -2.0, 15.52], [-0.89, 5.51, 15.53], [-10.38, 6.0, 16.25], [-6.02, -2.45, 16.9], [-8.64, -4.03, 16.99], [-6.05, 6.52, 17.01], [-10.38, -2.04, 17.59], [-7.83, -1.44, 18.31], [-8.67, 6.01, 18.38], [-0.85, 1.49, 18.35], [-6.8, -3.84, 19.06], [-9.51, -0.46, 19.59], [-1.64, 3.84, 19.79], [-9.41, -3.41, 19.8], [-3.47, 6.0, 7.7], [-9.61, 3.38, 8.62], [-1.6, 7.99, 8.62], [-9.59, 0.62, 8.62], [-3.47, -2.0, 9.06], [-0.8, 10.44, 9.86], [-1.72, 6.09, 9.86], [-4.42, 7.47, 9.86], [-0.0, 8.0, 10.75], [-2.61, -0.52, 11.28], [-5.17, -2.0, 11.28], [-2.61, 8.52, 11.28], [-3.46, 6.0, 11.99], [-0.88, 6.47, 12.74], [-8.63, 2.01, 12.74], [-0.89, 9.52, 12.74], [-3.46, 10.0, 13.41], [-2.6, 7.5, 14.12], [-8.66, 0.0, 14.12], [-6.06, -1.5, 14.12], [-10.39, 2.0, 14.83], [-4.34, 8.5, 15.53], [-1.71, 10.0, 15.51], [-4.34, -0.49, 15.52], [-3.48, 6.0, 16.21], [-9.54, 3.51, 16.96], [-1.75, 7.97, 16.92], [-9.52, 0.47, 16.95], [-3.41, -2.0, 17.58], [-0.85, 10.56, 18.48], [-1.72, 5.91, 18.28], [-4.2, 7.51, 18.41], [-0.08, 7.97, 19.02], [-2.59, -0.4, 19.61], [-4.87, -2.02, 19.86], [-2.62, 8.74, 19.86], [-9.13, 5.52, 30.8], [-0.71, 1.24, 29.54], [-1.21, 10.67, 27.68], [-3.19, 0.38, 26.18], [-0.68, 1.24, 24.69], [-0.66, 10.49, 21.51], [-1.07, 1.56, 20.78], [-7.64, 1.24, 30.8], [-9.62, 2.95, 29.54], [-10.11, 0.38, 27.68], [-1.7, 8.1, 26.18], [-9.58, 2.95, 24.73], [-8.8, 1.89, 21.82], [-2.03, 8.13, 22.08], [-4.67, 4.67, 30.8], [-6.65, 6.38, 29.54], [-7.15, 3.81, 27.68], [-9.13, 5.53, 26.18], [-6.65, 6.48, 24.69], [-6.54, 3.96, 22.2], [-8.41, 6.14, 20.81], [-6.16, -3.05, 30.8], [-8.13, -1.33, 29.54], [-8.63, -3.9, 27.68], [-0.22, 3.81, 26.18], [-8.21, -1.32, 24.72], [-8.64, -3.42, 22.67], [-0.06, 4.52, 21.56], [-3.19, 0.38, 30.8], [-5.17, 2.1, 29.54], [-5.66, -0.47, 27.68], [-7.64, 1.24, 26.18], [-5.13, 2.07, 24.79], [-3.7, -0.52, 22.19], [-6.88, 0.03, 20.16], [-0.22, 3.81, 30.8], [-2.2, 5.52, 29.54], [-2.69, 2.95, 27.68], [-4.67, 4.67, 26.18], [-2.27, 5.48, 24.76], [-3.85, 2.58, 22.12], [-3.41, 5.73, 20.13], [-1.7, 8.09, 30.8], [-3.68, -2.19, 29.54], [-4.18, 7.24, 27.68], [-6.16, -3.04, 26.18], [-3.66, -2.25, 24.89], [-4.97, 6.97, 22.36], [-5.95, -2.46, 22.14]], "largest_force_eV_per_A": 0.053}, "notes_on_the_results": {"warnings": ["The joined cell has rearranged, moving an atom of Se in Bi₃Se₄ by 2.6 Å, and another search could end elsewhere.", "The crystals have begun to react or mix, and the values include that. These atoms have lost at least half of their shortest bonds to their own crystal, and are bonded to the other: 3 Bi of Bi₃Se₄ (from Se to V), 3 Se of Bi₃Se₄ (from Bi to V) and 1 Bi of Bi₃Se₄ (from Se to Sb).", "In the joined cell, through much of the slab of Bi₃Se₄, some distances between neighbours have changed by about 0.8 Å beyond any strain, so it may no longer have the structure that is named."]}, "run_times": ["structure search with the learned potential PET-MAD and D3 (157 atoms): 635 s on 16 vCPUs (AMD EPYC).", "r²SCAN+rVV10 relaxation of a slab in our DFT code, 3 runs (49 to 157 atoms): 38 to 1,592 s each on 16 vCPUs (AMD EPYC, Intel Xeon).", "r²SCAN+rVV10 single point of a slab in our DFT code (157 atoms): 400 s on 60 vCPUs (Intel Xeon).", "r²SCAN+rVV10 single point of a slab in our DFT code, 2 runs (49 to 108 atoms): 61 to 257 s each on 16 vCPUs (AMD EPYC)."]}